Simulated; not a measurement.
{"formula": "RbAg2TaCl8", "space_group": "P-1", "property": "Bader charges", "method": {"name": "r²SCAN+rVV10, with Bader's analysis of the density", "program": "our DFT code", "known_error": "In our tests on over 100 crystals, our DFT code's and VASP's mean charges of an element differed by 0.01 e in the median, and by about 0.3 e at most, in perchlorates, where our DFT code's match a calculation with all the electrons."}, "notes": ["Sites are numbered by element in the order of the structure's list, and are given only where an element's atoms differ by 0.05 e or more.", "A Bader charge is not an oxidation state: in a salt it's usually smaller, and in an alloy it also counts how the atoms share the space.", "Our own script averages the atoms' charges, and gives any maximum of the density on a bond between two like atoms of a non-metal or metalloid to those atoms.", "The values leave out spin–orbit coupling.", "The remaining notes are on the crystal's structure and ground state.", "r²SCAN+rVV10 puts Cu's and Ag's filled d levels too high, so such a compound's gap is typically 1 to 2 eV too narrow, and can close."], "caution": "The crystal's structure or ground state is in some doubt; see the notes after the results.", "structure": {"cell": {"a": 6.782, "b": 6.082, "c": 7.633, "alpha": 78.48, "beta": 81.85, "gamma": 86.95}, "sites": [["Rb", "1a", 0, 0, 0], ["Ag", "2i", 0.5158, 0.6169, 0.1792], ["Ta", "1g", 0, 0.5, 0.5], ["Cl", "2i", -0.0631, 0.5853, 0.7894], ["Cl", "2i", 0.199, 0.8178, 0.3965], ["Cl", "2i", 0.2857, 0.2829, 0.5824], ["Cl", "2i", 0.4303, 0.791, 0.8698]], "relaxed_in": "r²SCAN+rVV10", "starting_structure": "a calculated one from the Alexandria database"}, "values": {"mean_charges_e": {"Rb": 0.88, "Ag": 0.61, "Ta": 2.59, "Cl": -0.59}, "charges_of_unlike_sites_e": {"Cl1": -0.59, "Cl2": -0.56, "Cl3": -0.56, "Cl4": -0.63}, "mean_basin_volumes_Å3": {"Rb": 27.0, "Ag": 21.2, "Ta": 10.8, "Cl": 28.1}}, "ground_state": {"method": "r²SCAN+rVV10", "program": "our DFT code", "energy_above_hull_meV_per_atom": 82, "magnetic_order": "none"}, "notes_on_the_results": {"notes": ["The remaining notes are on the crystal's structure and ground state.", "The crystal's relaxation moved far from the starting structure."]}, "run_times": {"this_property": ["Our DFT code, r²SCAN+rVV10 single point with Bader charges (12 atoms, 120 k-points): 20 s on 16 vCPUs (Intel Xeon)."]}}